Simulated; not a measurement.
{"material": "bilayer As₂SO₆", "family": "bilayers of layered halides, oxides and other crystals", "design": {"layer": "As2SO6"}, "joint": "bilayer As₂SO₆", "method": "Two layers in vacuum, at 0 K, with their atoms and lattice relaxed in r²SCAN+rVV10 (PAW, 500 eV, and 700 eV for the lattice). They are also pressed up to 1.2 Å closer and relaxed again, and the lower minimum is kept. Stiffnesses are those between the layers' centres of mass, with each plane of atoms free to move as a whole, and that for shear is the mean of two directions. The parted layers keep the joint's lattice. Where a crystal has two unlike gaps that alternate, only one is calculated. Band gaps are found on a k-mesh, where any spin–orbit shift is r²SCAN's, and any shift to HSE06 is interpolated from a mesh that may be coarser. Energies and forces have no spin–orbit coupling or dipole correction. No other stacking, magnetic order or charge-density wave is sought.", "check_against_measurements": {"summary": "The gap was compared with those of 43 bulk crystals (Crystallography Open Database), 36 of them with halogens outermost. On the 40 that gave a value it was 0.02 Å too wide on average, and 0.11 Å off in a change between two of them, against 1.0 Å for predicting none. Only three had gaps under 2 Å, which came out about 0.16 Å too narrow, and without them the error is 0.09 Å against 0.46. All but one had at most 8 atoms in a layer's cell, as only half of the list does. The comparison leaves out hydroxides, which are unchecked, and five layers with pnictogens outermost that had been compared earlier, one of which was 1.1 Å wider than its bulk crystal. The stiffnesses were compared with 13 crystals' each, nearly all from a bulk crystal's elastic constants or vibrations, which needn't be a bilayer's. A change in the shear stiffness was off by a factor of 2.3, against 2.7 for predicting none, and one in the normal stiffness by a factor of 2.6, which is no better than predicting none. Without that same pnictogen the factors are 1.5 and 1.9. The work of separation is unchecked.", "properties": {"gap between the layers": {"bar": "met", "least_change_taken_as_resolved": "0.35 Å"}}, "failed": {"normal stiffness": "an error in a change of 0.96 in the logarithm, against a bar of 0.25 and 0.88 for predicting no change"}}, "start": "The layers began as they lie in a measured crystal, of space group 18 (the Crystallography Open Database's entry 9011231; Mercier and Douglade, Acta Crystallographica B, 1982). Their gap began at 1.28 Å. Once relaxed, they were pressed 1.2 Å closer and relaxed again, which led to the same energy, within 0.002 J/m².", "spins": "The calculation has no spin polarisation.", "k_mesh": [12, 5], "values": {"normal_stiffness_GPa_per_nm": 83.6, "breathing_mode_per_cm": 52.1, "breathing_mode_share_of_rigid_motion": 1.0, "shear_stiffness_GPa_per_nm": 25.8, "shear_modes_per_cm": [26.1, 31.6], "gap_between_outermost_nuclei_angstrom": 1.3, "nearest_atoms": "O–O", "nearest_distance_angstrom": 2.92, "work_of_separation_J_per_m2": 0.331, "rigid_pull_angstrom_and_J_per_m2": [[-0.3605, 0.0879], [-0.1805, 0.0177], [-0.0005, 0.0], [0.1795, 0.0116], [0.3595, 0.0381], [0.5395, 0.0709], [0.7195, 0.1049], [0.8995, 0.1374], [1.0795, 0.1669]], "one_layer_as_it_lies_in_the_joint": {"method": "HSE06 plus r²SCAN's spin–orbit shift", "band_gap_eV": 5.71}, "bilayer": {"method": "HSE06 plus r²SCAN's spin–orbit shift", "band_gap_eV": 5.87}}, "structure_before_relaxing": {"lattice_angstrom": [[4.628, 0.0, 0.0], [0.0, 11.497, 0.0], [0.0, 0.0, 22.68]], "symbols": ["As", "O", "O", "As", "O", "S", "O", "O", "O", "O", "S", "As", "O", "O", "O", "As", "O", "O", "As", "O", "O", "As", "O", "S", "O", "O", "O", "O", "S", "As", "O", "O", "O", "As", "O", "O"], "positions_angstrom": [[3.529, 7.952, 9.806], [1.885, 8.497, 9.541], [3.371, 6.29, 8.919], [1.215, 9.293, 8.098], [4.199, 8.748, 8.363], [2.314, 5.748, 7.98], [1.057, 10.955, 8.985], [1.721, 6.807, 7.203], [2.907, 4.69, 7.203], [1.257, 5.207, 8.919], [0.0, 0.0, 9.924], [1.099, 3.545, 9.806], [4.035, 10.438, 10.701], [3.571, 0.542, 8.985], [0.593, 1.059, 10.701], [3.413, 2.204, 8.098], [0.429, 2.749, 8.363], [2.743, 3.0, 9.541], [3.529, 7.952, 14.582], [1.885, 8.497, 14.317], [3.371, 6.29, 13.695], [1.215, 9.293, 12.874], [4.199, 8.748, 13.139], [2.314, 5.748, 12.756], [1.057, 10.955, 13.761], [1.721, 6.807, 11.979], [2.907, 4.69, 11.979], [1.257, 5.207, 13.695], [0.0, 0.0, 14.7], [1.099, 3.545, 14.582], [4.035, 10.438, 15.477], [3.571, 0.542, 13.761], [0.593, 1.059, 15.477], [3.413, 2.204, 12.874], [0.429, 2.749, 13.139], [2.743, 3.0, 14.317]], "layer": [0, 0, 0, 0, 0, 0, 0, 0, 0, 0, 0, 0, 0, 0, 0, 0, 0, 0, 1, 1, 1, 1, 1, 1, 1, 1, 1, 1, 1, 1, 1, 1, 1, 1, 1, 1]}, "structure": {"lattice_angstrom": [[4.7012, 0.0, 0.0], [0.0, 11.3178, 0.0], [0.0, 0.0, 22.68]], "symbols": ["As", "O", "O", "As", "O", "S", "O", "O", "O", "O", "S", "As", "O", "O", "O", "As", "O", "O", "As", "O", "O", "As", "O", "S", "O", "O", "O", "O", "S", "As", "O", "O", "O", "As", "O", "O"], "positions_angstrom": [[3.663, 7.809, 9.854], [2.013, 8.397, 9.59], [3.449, 6.137, 8.993], [1.312, 9.09, 8.106], [4.359, 8.554, 8.365], [2.351, 5.659, 8.035], [1.09, 10.817, 8.961], [1.818, 6.759, 7.272], [2.884, 4.559, 7.272], [1.253, 5.18, 8.993], [0.0, 0.0, 9.903], [1.038, 3.508, 9.854], [4.155, 10.233, 10.69], [3.611, 0.501, 8.961], [0.546, 1.085, 10.69], [3.389, 2.228, 8.106], [0.342, 2.764, 8.365], [2.689, 2.921, 9.59], [3.663, 7.886, 14.575], [2.008, 8.422, 14.316], [3.441, 6.16, 13.719], [1.313, 9.167, 12.826], [4.363, 8.58, 13.091], [2.351, 5.659, 12.778], [1.098, 10.839, 13.687], [1.805, 6.744, 11.99], [2.896, 4.574, 11.99], [1.26, 5.158, 13.719], [0.0, 0.0, 14.645], [1.038, 3.431, 14.575], [4.168, 10.218, 15.408], [3.603, 0.479, 13.687], [0.533, 1.1, 15.408], [3.388, 2.151, 12.826], [0.338, 2.738, 13.091], [2.693, 2.895, 14.316]], "layer": [0, 0, 0, 0, 0, 0, 0, 0, 0, 0, 0, 0, 0, 0, 0, 0, 0, 0, 1, 1, 1, 1, 1, 1, 1, 1, 1, 1, 1, 1, 1, 1, 1, 1, 1, 1]}, "run_times": ["r²SCAN+rVV10 relaxation of the lattice in the DFT code, 2 runs (36 atoms): 546 to 637 s each on 16 vCPUs (AMD EPYC).", "r²SCAN+rVV10 relaxation, 3 runs (18 to 36 atoms): 60 to 540 s each on 16 vCPUs (Intel Xeon).", "r²SCAN+rVV10 single points, 27 runs (36 atoms): 55 to 1,780 s each on 16 vCPUs (AMD EPYC, Intel Xeon).", "r²SCAN+rVV10 band edges, 4 runs (18 to 36 atoms): 13 to 81 s each on 16 vCPUs (AMD EPYC, Intel Xeon).", "r²SCAN spin–orbit band edges, 2 runs (18 to 36 atoms): 100 to 486 s each on 60 vCPUs (AMD EPYC).", "HSE06 band edges, 2 runs (18 to 36 atoms): 401 to 815 s each on 16 vCPUs (AMD EPYC, Intel Xeon)."]}